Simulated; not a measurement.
{"formula": "Sc4Ni2PdCu", "space_group": "R-3m", "property": "Bader charges", "method": {"name": "r²SCAN, with Bader's analysis of the density", "program": "our DFT code", "known_error": "In our tests on over 100 crystals, our DFT code's and VASP's mean charges of an element differed by 0.01 e in the median, and by about 0.3 e at most, in perchlorates, where our DFT code's match a calculation with all the electrons."}, "notes": ["A Bader charge is not an oxidation state: in a salt it's usually smaller, and in an alloy it also counts how the atoms share the space.", "Our own script averages the atoms' charges, and gives any maximum of the density on a bond between two like atoms of a non-metal or metalloid to those atoms.", "Electrons between the atoms, as in an electride, count as an atom's unless the density has a maximum there."], "values": {"mean_charges_e": {"Sc": 1.52, "Ni": -1.48, "Pd": -1.75, "Cu": -1.36}, "mean_basin_volumes_Å3": {"Sc": 11.0, "Ni": 21.2, "Pd": 24.7, "Cu": 20.8}}, "structure": {"cell": {"a": 4.536, "c": 22.249}, "sites": [["Sc", "6c", 0, 0, 0.1264], ["Sc", "6c", 0, 0, 0.3764], ["Ni", "6c", 0, 0, 0.2508], ["Pd", "3a", 0, 0, 0], ["Cu", "3b", 0, 0, 0.5]], "relaxed_in": "r²SCAN", "starting_structure": "a calculated one from the Alexandria database"}, "ground_state": {"method": "r²SCAN", "program": "our DFT code", "energy_above_hull_meV_per_atom": 9, "magnetic_order": "none"}, "run_times": {"this_property": ["Our DFT code, r²SCAN single point with Bader charges (8 atoms, 864 k-points): 28 s on 4 vCPUs (AMD EPYC)."]}}